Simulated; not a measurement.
{"formula": "Rh3Be5", "space_group": "Cmmm", "property": "plasma frequency and Fermi velocity", "method": {"name": "r²SCAN", "program": "The DFT code and BoltzTraP2 26.3.1", "known_error": "In our tests on 28 metals, its plasma frequencies missed the measured ones by 13% in the median and were mostly too high, most of all in the magnets Fe and FeSn, at 1.7 and 2.6 times the measured."}, "notes": ["BoltzTraP2 interpolated the bands from 1053 irreducible k-points. The sums over the Fermi surface are at 300 K, without spin–orbit coupling. The plasma frequency is Drude's, unscreened. All electrons are taken to have one mean free path λ, which isn't calculated. Correlations that make electrons heavier are left out."], "values": {"plasma_frequency_eV": 4.66, "rms_fermi_velocity_1e5_m_per_s": 8.2, "resistivity_times_mean_free_path_1e-16_ohm_m2": 19.4, "lowest_plasma_frequency_eV": 3.78, "highest_plasma_frequency_eV": 5.99, "resistivity_times_mean_free_path_along_best_axis_1e-16_ohm_m2": 12.8, "resistivity_times_mean_free_path_along_worst_axis_1e-16_ohm_m2": 27.3}, "structure": {"cell": {"a": 5.642, "b": 7.391, "c": 3.829}, "sites": [["Rh", "2a", 0, 0, 0], ["Rh", "4j", 0, 0.2802, 0.5], ["Be", "2b", 0.5, 0, 0], ["Be", "4e", 0.25, 0.25, 0], ["Be", "4h", 0.2149, 0, 0.5]], "relaxed_in": "r²SCAN", "starting_structure": "a calculated one from the Alexandria database"}, "ground_state": {"method": "r²SCAN", "program": "dft", "energy_above_hull_meV_per_atom": 0, "magnetic_order": "none"}, "notes_on_the_results": {"notes": ["The plasma frequency is 5.99 eV along c, 3.89 along b and 3.78 along a, with a root mean square of 4.66. On their own k-mesh, these sums have 0.12 states per eV and atom at the Fermi level.", "The resistivity times λ is 12.8 × 10⁻¹⁶ Ω m² along c, 25.0 along b and 27.3 along a, with a harmonic mean of 19.4."]}, "run_times": {"this_property": ["r²SCAN single point with band energies (8 atoms, 588 k-points, bands at 164 k-points): 19 s on 4 vCPUs (Intel Xeon).", "r²SCAN single point with band energies, 4 runs (8 atoms, 588 k-points): from 4 s (bands at 320 k-points) to 7 s (bands at 1,053 k-points) on 16 vCPUs, summing to 21 s.", "BoltzTraP2, band interpolation and Boltzmann transport, 3 runs (8 atoms, 5 bands): from 6 s (164 irreducible k-points) to 9 s (1,053 irreducible k-points) on 4 vCPUs (AMD EPYC), summing to 21 s.", "Together these used 8.3 vCPU-minutes."]}}